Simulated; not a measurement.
{"formula": "Co2O3F", "space_group": "Cmce", "property": "effective masses", "method": {"name": "r²SCAN+U without spin–orbit coupling or phonons, as the bare bands' conductivity masses, averaged over each edge's carriers at 300 K", "program": "The DFT code and BoltzTraP2 26.3.1", "known_error": "Our tests don't cover masses that fail their checks, or that are from a gap under 0.1 eV."}, "notes": ["Carrier masses, by BoltzTraP2 on the DFT code's bands in r²SCAN+U without spin–orbit coupling, whose gap is 0.09 eV. They are averaged over the carriers in all of a band edge's valleys at 300 K, with one relaxation time. Below, k is in the reciprocal axes of the conventional cell. The figures in these notes are only a guide, and aren't given as values.", "These masses can depend strongly on the U, and with the same U two codes differed by a quarter in one of our tests. Real carriers in such a crystal may hop as small polarons, which are left out.", "The remaining notes are on the crystal's structure and ground state.", "In our tests on oxides, the gap in r²SCAN with a U missed measured ones by 0.5 eV on average, and was about as often too wide as too narrow.", "r²SCAN+U can choose the wrong magnetic order, or give one to a crystal that really has none."], "caution": "Some of these results are doubtful; see the notes after them.", "structure": {"cell": {"a": 6.055, "b": 11.972, "c": 6.461}, "sites": [["Co", "8e", 0.25, 0.1245, 0.25], ["Co", "8f", 0, 0.1256, 0.715], ["O", "8e", 0.25, 0.2707, 0.25], ["O", "8e", 0.25, 0.4784, 0.25], ["O", "8f", 0, 0.1238, 0.4299], ["F", "8f", 0, 0.1255, 0.0304]], "relaxed_in": "r²SCAN+U (U = 2.3 eV on Co)", "starting_structure": "a calculated one from the Materials Project"}, "values": {"electron_mass_mₑ": null, "hole_mass_mₑ": null}, "ground_state": {"method": "r²SCAN+U", "program": "dft", "energy_above_hull_meV_per_atom": 179, "magnetic_order": "antiferromagnetic", "kind_of_order_is_decided_in_this_method": false}, "notes_on_the_results": {"notes": ["Electrons, whose edge lies at the zone-boundary point k = (0, 0, 0.5): 0.86 mₑ along b, 1.54 along a and 1.57 along c, with a harmonic mean of 1.22. Their density-of-states mass, with all bands and valleys, is 1.17 mₑ. At the edge's own wavevector, the next band of its spin lies 0.62 eV higher. Among the states within 0.1 eV of the edge, that vertical distance falls to about 0.42 eV.", "Holes, whose edge lies at the zone-boundary point k = (0, 1, 0): 0.18 mₑ along b, 0.72 along a and 15.3 along c, with a harmonic mean of 0.44. Their density-of-states mass, with all bands and valleys, is 0.99 mₑ. At the edge's own wavevector, the next band of its spin lies 0.85 eV lower. Among the states within 0.1 eV of the edge, that vertical distance falls to about 0.51 eV.", "With a gap under 0.1 eV the masses are unsure, since a slight error in the levels could close it, or change a light mass greatly.", "The remaining notes are on the crystal's structure and ground state.", "Another structure of this formula, one from the Materials Project in space group C2/m, lies 9 meV per atom below the crystal."]}, "run_times": {"this_property": ["r²SCAN+U single point with band energies, 6 runs (24 atoms, 180 k-points, spin-polarised): from 38 s (bands at 51 k-points) to 2.3 min (bands at 320 k-points) on 16 vCPUs (AMD EPYC), summing to 8.7 min.", "BoltzTraP2, band interpolation and Boltzmann transport (24 atoms, 8 bands, 625 irreducible k-points): 26 s on 4 vCPUs (AMD EPYC).", "Together these used 2.3 vCPU-hours."]}}